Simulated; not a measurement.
{"formula": "RbAu3S2", "space_group": "P-3m1", "property": "phonon spectrum", "method": {"name": "harmonic phonons by finite displacements in r²SCAN+rVV10", "program": "The DFT code for the forces and phonopy 4.13 for the interpolation, with our own scripts for the force constants and sums", "known_error": "In our tests of r²SCAN on insulators without moments, the highest optical frequency at Γ, without any longitudinal shift, was typically 1.3% from the measured one (91 crystals) and the entropy at 298 K 1.2% (62), with nine in ten within about 6 and 4%, but one soft polar mode was 30% too low."}, "notes": ["The force constants are from frozen waves at 6 distinct wavevectors, on a superlattice that is at least 12 Å across.", "The LO–TO splitting is from Born charges and ε∞ found by perturbation theory with r²SCAN.", "The optical frequencies at Γ are without the shift of the longitudinal modes.", "The sums over the modes are given whether or not the crystal survives to each temperature, and leave out anharmonicity and thermal expansion.", "An instability between the calculated wavevectors could be missed, as could a weak one to a uniform strain.", "The Debye temperature is that of a Debye spectrum with the same mean frequency, and can lie far from the usual one, which rests on the sound waves.", "The dispersion's lines are in the reciprocal axes of the conventional cell, and run from Γ up to the wave that doubles the primitive cell. A point with * is interpolated, which is least sure for the lowest branches, and can make a real mode imaginary. At ζ = 0 the longitudinal modes have their shift for that direction.", "The values leave out spin–orbit coupling.", "The remaining notes are on the crystal's structure and ground state.", "The gap in r²SCAN+rVV10 is typically 20 to 30% too narrow, by our tests.", "With spin–orbit coupling a gap in r²SCAN+rVV10 is usually too narrow, so it needn't be nearer the real one than the gap without."], "values": {"has_imaginary_modes": false, "highest_frequency_cm-1": 343, "optical_frequencies_at_gamma_cm-1": [46, 52, 52, 52, 59, 59, 81, 81, 98, 276, 276, 294, 294, 336, 340], "highest_longitudinal_frequency_at_gamma_cm-1": 342, "frequencies_at_zone_boundary_cm-1": {"M": [22, 32, 42, 47, 49, 49, 56, 58, 58, 65, 66, 85, 285, 285, 286, 293, 339, 340], "L": [26, 29, 41, 48, 50, 51, 57, 57, 60, 62, 69, 82, 279, 284, 289, 292, 340, 342], "A": [26, 26, 38, 45, 53, 53, 55, 55, 68, 81, 81, 99, 271, 271, 298, 298, 340, 343]}, "dispersion_cm-1": {"(ζ, 0, 0)": {"ζ = 0": [0, 0, 0, 46, 52, 53, 53, 59, 67, 81, 81, 98, 276, 276, 294, 301, 336, 340], "ζ = 1/8*": [6, 9, 15, 46, 52, 52, 53, 59, 67, 79, 79, 96, 277, 277, 293, 300, 336, 340], "ζ = 1/4*": [12, 18, 29, 46, 51, 51, 53, 59, 65, 74, 74, 92, 279, 280, 291, 298, 337, 340], "ζ = 3/8*": [19, 27, 40, 46, 49, 50, 53, 58, 62, 68, 69, 87, 282, 283, 288, 295, 339, 340], "ζ = 1/2": [22, 32, 42, 47, 49, 49, 56, 58, 58, 65, 66, 85, 285, 285, 286, 293, 339, 340]}, "(ζ, ζ, 0)": {"ζ = 0": [0, 0, 0, 46, 52, 53, 53, 59, 67, 81, 81, 98, 276, 276, 294, 301, 336, 340], "ζ = 1/6*": [13, 22, 32, 47, 49, 53, 53, 59, 64, 71, 73, 90, 280, 281, 290, 297, 338, 340], "ζ = 1/4*": [21, 31, 35, 47, 51, 53, 54, 59, 61, 62, 71, 83, 283, 284, 288, 293, 339, 340], "ζ = 1/3*": [30, 30, 30, 50, 50, 51, 57, 57, 60, 60, 75, 75, 284, 287, 287, 290, 340, 340], "ζ = 1/2": [22, 32, 42, 47, 49, 49, 56, 58, 58, 65, 66, 85, 285, 285, 286, 293, 339, 340]}, "(0, 0, ζ)": {"ζ = 0": [0, 0, 0, 46, 53, 53, 59, 59, 64, 81, 81, 100, 276, 276, 294, 294, 340, 342], "ζ = 1/8*": [10, 10, 14, 46, 52, 52, 59, 59, 64, 81, 81, 100, 275, 275, 295, 295, 340, 342], "ζ = 1/4": [18, 18, 27, 45, 52, 52, 58, 58, 66, 81, 81, 99, 273, 273, 296, 296, 340, 343], "ζ = 3/8*": [24, 24, 35, 45, 53, 53, 56, 56, 67, 81, 81, 99, 271, 271, 297, 297, 340, 343], "ζ = 1/2": [26, 26, 38, 45, 53, 53, 55, 55, 68, 81, 81, 99, 271, 271, 298, 298, 340, 343]}}, "density_of_states": {"bin_width_cm-1": 20, "percent_of_modes": [3, 14, 30, 15, 5, 0, 0, 0, 0, 0, 0, 0, 0, 5, 17, 0, 5, 6]}, "mean_frequency_cm-1": 137, "mean_frequency_by_element_cm-1": {"Rb": 56, "Au": 72, "S": 274}, "debye_temperature_of_the_mean_frequency_K": 262, "widest_gap_cm-1": 171, "branch_groups": [{"branches": 12, "range_cm-1": [0, 100], "kinetic_energy_percent": {"Au": 69, "Rb": 25}}, {"branches": 4, "range_cm-1": [271, 301], "kinetic_energy_percent": {"S": 87, "Au": 13}}, {"branches": 2, "range_cm-1": [336, 343], "kinetic_energy_percent": {"S": 90, "Au": 10}}], "zero_point_energy_meV_per_atom": 25.4, "vibrational_free_energy_meV_per_atom": {"50 K": 23, "100 K": 13, "200 K": -19, "298 K": -62, "600 K": -237, "1000 K": -529}, "vibrational_entropy_J_per_K_mol_atoms": {"50 K": 12.6, "100 K": 23.5, "200 K": 37.5, "298 K": 46.6, "600 K": 63.5, "1000 K": 76.1}, "isochoric_heat_capacity_J_per_K_mol_atoms": {"50 K": 13.7, "100 K": 17.9, "200 K": 22.1, "298 K": 23.5, "600 K": 24.6, "1000 K": 24.8}, "isochoric_specific_heat_at_298_K_J_per_g_K": 0.19, "mean_on_site_force_constant_N_per_m": {"Rb": 16, "Au": 120, "S": 156}, "rms_displacement_along_one_axis_at_298_K_Å": {"Rb": 0.198, "Au": 0.17, "S": 0.173}, "rms_displacement_along_one_axis_at_0_K_Å": {"Rb": 0.062, "Au": 0.044, "S": 0.056}, "rms_displacement_by_axis_at_298_K_Å": {"Rb": {"c": 0.193, "perpendicular to c": 0.201}, "Au": {"c": 0.168, "perpendicular to c": 0.17}, "S": {"c": 0.159, "perpendicular to c": 0.18}}}, "structure": {"cell": {"a": 6.069, "c": 4.962}, "sites": [["Rb", "1a", 0, 0, 0], ["Au", "3f", 0.5, 0, 0.5], ["S", "2d", "1/3", "2/3", 0.1882]], "relaxed_in": "r²SCAN+rVV10", "starting_structure": "a calculated one, made by putting other elements into a structure from the Materials Project or the Crystallography Open Database and relaxing it with the learned potential PET-OMat"}, "ground_state": {"method": "r²SCAN+rVV10", "program": "dft", "energy_above_hull_meV_per_atom": 0, "magnetic_order": "none"}, "notes_on_the_results": {"notes": ["The zone's boundary is listed only where a wave doubles the cell. The softest mode there has 88% of its kinetic energy on Au and 12% on S, and moves the atoms mostly perpendicular to c. Au moves furthest."]}, "run_times": {"this_property": ["r²SCAN+rVV10 single point (6 atoms, 288 k-points): 13 s on 4 vCPUs (Intel Xeon).", "r²SCAN+rVV10 single point, 33 runs: from 6 s (6 atoms, 288 k-points) to 90 s (24 atoms, 72 k-points) on 16 vCPUs, summing to 15 min.", "r²SCAN DFPT permittivity and Born charges with their ground state (6 atoms, 150 k-points, 576-point k-mesh for the density and further k-points of its own for the field's response): 34 s on 16 vCPUs (AMD EPYC).", "phonopy, phonon spectrum and thermal properties from given force constants (6 atoms): 3 s on 4 vCPUs (Intel Xeon).", "phonopy, phonon density of states from given force constants (6 atoms): 2 s on 4 vCPUs (Intel Xeon).", "phonopy, phonon dispersion from given force constants (6 atoms): 2 s on 4 vCPUs (Intel Xeon).", "Together these used 4.1 vCPU-hours."]}}